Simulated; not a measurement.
{"formula": "CeO2", "space_group": "Fm-3m", "property": "a dopant's or impurity's charge states, levels and formation energy", "of": {"defect": "Ca on Ce's site"}, "series": ["Guests on Ce's site in CeO2 (Fm-3m)", "Ca on Ce's site in different crystals"], "results": {"r²SCAN": {"method": {"name": "r²SCAN supercell at one k-point, searched from several starting structures in PBEsol, corrected for its size, and set against HSE06's band edges, with the energies of the states that are stable or nearly so from a larger supercell of 117 atoms", "program": "VASP 6.6.1 for the supercells and the alignment of the band edges, and our DFT code for the host's permittivities, gap in HSE06 and competing phases, with our own scripts for the search, the relaxations and the size correction", "known_error": "As it's run here, against 16 measured levels of s and p elements on a site (12 in Si or Ge), this method was 0.09 eV off on average, or 7% of the gap (34% at worst), where guessing mid-gap is 31% off. That passed our mark. It gave no value for 2 more. The tests of the method as it's run here weren't blind: the calculation, and our rules for which values count, were refined after results on those cases had been seen, though nothing was fitted to them. Formation energies were checked only for 8 interstitial 3d metals in Si, and were 0.43 eV (16%) from measured ones on average, and mostly too low.", "formation_energies": "They are VASP's, all lowered by 0.04 eV, which is our DFT code's difference from it on single points at a charge of −2, each with its own elements. That is because VASP's PAW files here are lighter."}, "values": {"host_band_gap_in_HSE06_eV": 3.63, "stable_charges": [1, -2], "further_charges_may_be_stable": true, "transition_levels": [{"charges": "+1/-2", "above_valence_band_eV": 1.06, "below_conduction_band_eV": 2.57}], "formation_energy_with_fermi_level_at_valence_band_top_eV": {"+1": 1.57, "0": 2.66, "-2": 4.76}, "formation_energy_with_fermi_level_in_mid_gap_eV": 1.13, "growth_for_these_energies": {"favours_the_defect": "most", "chemical_potentials_from_elements_at_0_K_eV": {"Ca": -5.31, "Ce": -8.97}, "in_equilibrium_with": ["O₂ gas at 1000 K and 1 bar", "solid CaO from the Materials Project"]}, "unpaired_electrons": {"+1": 1, "-2": 0}, "capture_of_a_carrier": {"charge_before": 1, "captures": "electron", "zero_phonon_line_eV": 2.54, "relaxation_energy_eV": 0.75, "mean_phonon_energy_meV": 86, "huang_rhys_factor": 8.7, "classical_barrier_to_nonradiative_capture_eV": 1.06, "emission_peak_if_radiative_eV": 1.79, "emission_width_at_300_K_eV": 0.62}}, "bader_charges": {"method": "Bader's partition of r²SCAN's density in our DFT code, on VASP's structures and spins, in units of e. They are usually much smaller than formal charges.", "by_the_cell's_charge": {"+1": {"guest": 1.59, "atom_that_it_replaces": 2.41, "nearest_neighbours": [{"element": "O", "count": 8, "mean_charge": -1.02, "in_the_perfect_crystal": -1.2}]}, "−2": {"guest": 1.6, "atom_that_it_replaces": 2.41, "nearest_neighbours": [{"element": "O", "count": 8, "mean_charge": -1.23, "in_the_perfect_crystal": -1.2}]}}}, "second_code": {"method": "Our DFT code repeated the stable states in r²SCAN as single points on VASP's structures and spins, with its own PAW files and its own energies of the elements. It then searched each for a lower electronic state, with the spin free and the atoms held. The structures, the band edges, any change in a larger supercell and any hydrogen-like estimate are taken from the first calculation, so those aren't checked.", "levels_above_valence_band": {"(+1/−2)": {"VASP_eV": 1.06, "dft_eV": 1.09, "difference_as_percent_of_the_gap": 0.8}}, "formation_energy_from_the_elements_in_mid_gap": {"VASP_eV": 4.83, "dft_eV": 4.79, "difference_as_percent": -0.9}, "search_by_charge": {"+1": "It found no state more than 0.05 eV lower.", "−2": "It found no state more than 0.05 eV lower."}}}, "HSE06": {"method": {"name": "HSE06 supercell at one k-point, with the atoms relaxed from where r²SCAN left them after a search in PBEsol, and also from where the other hybrid did, and corrected for its size, with r²SCAN's changes of energy in a larger supercell of 117 atoms", "program": "Our DFT code, after the semilocal runs in VASP 6.6.1, with our own scripts for the search, the relaxations and the size correction", "known_error": "As it's run here, against 18 measured levels of s and p elements on a site (13 in Si or Ge), this method was 0.08 eV off on average, or 9% of the gap (36% at worst), and mostly too high, where guessing mid-gap is 32% off. That passed our mark. The tests of the method as it's run here weren't blind: the calculation, and our rules for which values count, were refined after results on those cases had been seen, though nothing was fitted to them."}, "values": {"host_band_gap_eV": 3.63, "stable_charges": [2, 1, -2], "further_charges_may_be_stable": true, "transition_levels": [{"charges": "+2/+1", "above_valence_band_eV": 0.39, "below_conduction_band_eV": 3.24}, {"charges": "+1/-2", "above_valence_band_eV": 1.3, "below_conduction_band_eV": 2.32}]}}, "DD-RSH-CAM": {"method": {"name": "DD-RSH-CAM supercell at one k-point, with the atoms relaxed from where r²SCAN left them after a search in PBEsol, and also from where the other hybrid did, and corrected for its size, with r²SCAN's changes of energy in a larger supercell of 117 atoms", "program": "Our DFT code, after the semilocal runs in VASP 6.6.1, with our own scripts for the search, the relaxations and the size correction", "known_error": "As it's run here, against 16 measured levels of s and p elements on a site (13 in Si or Ge), this method was 0.10 eV off on average, or 10% of the gap (42% at worst), and mostly too high, where guessing mid-gap is 31% off. That passed our mark. It gave no value for 2 more. The tests of the method as it's run here weren't blind: the calculation, and our rules for which values count, were refined after results on those cases had been seen, though nothing was fitted to them."}, "values": {"host_band_gap_eV": 5.13, "stable_charges": [2, 1, -2], "further_charges_may_be_stable": true, "transition_levels": [{"charges": "+2/+1", "above_valence_band_eV": 0.94, "below_conduction_band_eV": 4.19}, {"charges": "+1/-2", "above_valence_band_eV": 1.73, "below_conduction_band_eV": 3.4}]}}}, "agreement": "The functionals r²SCAN, HSE06 and DD-RSH-CAM agree that this defect can turn positive (a donor level) or negative (an acceptor level), but not on its charges: in r²SCAN it is stable at a charge of +1 and −2; in HSE06 and DD-RSH-CAM at +2, +1 and −2. A level counts here however deep it is, and needn't dope the crystal. In r²SCAN a state at a disputed charge isn't counted, so that difference may not be real. Further charges may be stable in each. Of the levels that can be compared, (+1/−2) differs most: r²SCAN, HSE06 and DD-RSH-CAM put it 29%, 36% and 34% of the way up their gaps, and differ by 7% of the gap. These results aren't independent: the hybrids start from r²SCAN's structures and spins, or from each other's, and try no other charge, and r²SCAN takes HSE06's band edges.", "formation_energy_from_the_elements_in_mid_gap": {"about": "The guest comes from its element at 0 K, and any atom that it replaces returns to its own, so no compound limits their chemical potentials. The Fermi level is in the middle of HSE06's gap, and each method has its own lowest charge there. The elements have r²SCAN's structures and magnetic orders in each method, but for weak moments and moves worth under 0.05 eV, and any change that r²SCAN found in a larger supercell is added in each. Unless it's noted otherwise, the r²SCAN and rev-vdW-DF2 values are VASP's, shifted by our DFT code's difference from it on single points in r²SCAN. The HSE06 value comes from the same code and supercells as its levels, with no dispersion forces. The rev-vdW-DF2 value comes from single points in VASP on r²SCAN's structures and spins, at each charge within 0.5 eV of the lowest in r²SCAN. HSE06's and rev-vdW-DF2's formation energies haven't been checked against measurements. HSE06's value rests on elemental Ce, and a hybrid is poorly suited to a metal with partly filled d bands.", "r²SCAN": {"program": "VASP, shifted towards our DFT code", "charge": -2, "energy_eV": 4.79}, "HSE06": {"program": "our DFT code", "charge": -2, "energy_eV": 5.57, "by_charge_with_fermi_level_at_valence_band_top_eV": {"+2": 4.91, "+1": 5.29, "−2": 9.2}}, "rev-vdW-DF2": {"program": "VASP, shifted towards our DFT code", "charge": -2, "energy_eV": 4.2}, "agreement": {"on_the_sign": "they agree", "spread_eV": 1.37, "spread_as_percent_of_the_mean_size": 28}}, "explaining_quantities": {"about": "These are for the first supercell, and the charges that came out stable, except those whose energy is only an estimate. Each functional relaxes from the last one's structure, and stops once it's predicted to gain under 8 meV more (16 in r²SCAN, after its first step), so distances may be a few hundredths of an Å off its own minimum, or still the last one's. One k-point can split bonds that should be equal, by as much as 6% for a soft centre in a narrow gap, and so a splitting of that size doesn't show a real distortion. A guest's move off its site may be false too. Orbitals are Kohn–Sham ones at the supercell's one k-point, which misses the band edges, and count from that functional's own valence-band top with no correction for the cell's charge, so they aren't transition levels. The nearest atoms needn't all be bonded.", "host_band_edges_on_r²SCAN's_structure_with_the_mean_potentials_aligned": {"r²SCAN": {"valence_band_top_eV": 0.0, "conduction_band_bottom_eV": 2.16}, "HSE06": {"valence_band_top_eV": -0.56, "conduction_band_bottom_eV": 3.07}}, "host_static_permittivity_in_r²SCAN_principal_values": [28.2, 28.2, 28.2], "r²SCAN": {"moments_and_shares": "within VASP's atomic spheres", "nearest_atoms_of_the_replaced_atom_Å": {"O": [2.35, 2.35, 2.35, 2.35, 2.35, 2.35, 2.35, 2.35]}, "by_charge": {"+1": {"nearest_atoms_Å": {"O": [2.26, 2.27, 2.31, 2.31, 2.43, 2.43, 2.43, 2.44]}, "guest_off_its_site_Å": 0.35, "largest_move_of_a_host_atom_Å": 0.69, "the_cell's_moment_μB": 1, "moment_on_the_guest_μB": 0.0, "highest_filled_orbital": {"eV": -0.07, "percent_on_the_guest": 0}, "lowest_empty_orbital": {"eV": 0.8, "percent_on_the_guest": 0}}, "-2": {"no_atom_moved_in_this_functional": true, "nearest_atoms_Å": {"O": [2.44, 2.44, 2.44, 2.44, 2.44, 2.44, 2.44, 2.45]}, "guest_off_its_site_Å": 0.0, "largest_move_of_a_host_atom_Å": 0.09, "the_cell's_moment_μB": 0, "highest_filled_orbital": {"eV": -0.12, "percent_on_the_guest": 1}, "lowest_empty_orbital": {"eV": 2.24, "percent_on_the_guest": 0}}}}, "HSE06": {"moments_and_shares": "Hirshfeld's and Voronoi's, in our DFT code", "nearest_atoms_of_the_replaced_atom_Å": {"O": [2.35, 2.35, 2.35, 2.35, 2.35, 2.35, 2.35, 2.35]}, "by_charge": {"+2": {"nearest_atoms_Å": {"O": [2.22, 2.26, 2.33, 2.33, 2.36, 2.41, 2.5, 2.54]}, "guest_off_its_site_Å": 0.44, "largest_move_of_a_host_atom_Å": 0.72, "the_cell's_moment_μB": 0, "highest_filled_orbital": {"eV": -0.09, "percent_on_the_guest": 0}, "lowest_empty_orbital": {"eV": 1.75, "percent_on_the_guest": 1}}, "+1": {"nearest_atoms_Å": {"O": [2.25, 2.25, 2.33, 2.33, 2.46, 2.46, 2.46, 2.48]}, "guest_off_its_site_Å": 0.37, "largest_move_of_a_host_atom_Å": 0.71, "the_cell's_moment_μB": 1, "moment_on_the_guest_μB": 0.0, "highest_filled_orbital": {"eV": -0.09, "percent_on_the_guest": 0}, "lowest_empty_orbital": {"eV": 2.37, "percent_on_the_guest": 0}}, "-2": {"nearest_atoms_Å": {"O": [2.46, 2.46, 2.46, 2.46, 2.46, 2.46, 2.46, 2.46]}, "guest_off_its_site_Å": 0.0, "largest_move_of_a_host_atom_Å": 0.11, "the_cell's_moment_μB": 0, "highest_filled_orbital": {"eV": -0.17, "percent_on_the_guest": 1}, "lowest_empty_orbital": {"eV": 3.71, "percent_on_the_guest": 0}}}}, "DD-RSH-CAM": {"moments_and_shares": "Hirshfeld's and Voronoi's, in our DFT code", "nearest_atoms_of_the_replaced_atom_Å": {"O": [2.35, 2.35, 2.35, 2.35, 2.35, 2.35, 2.35, 2.35]}, "by_charge": {"+2": {"nearest_atoms_Å": {"O": [2.22, 2.26, 2.32, 2.32, 2.36, 2.41, 2.52, 2.56]}, "guest_off_its_site_Å": 0.43, "largest_move_of_a_host_atom_Å": 0.74, "the_cell's_moment_μB": 0, "highest_filled_orbital": {"eV": -0.1, "percent_on_the_guest": 0}, "lowest_empty_orbital": {"eV": 2.81, "percent_on_the_guest": 2}}, "+1": {"nearest_atoms_Å": {"O": [2.25, 2.25, 2.32, 2.32, 2.47, 2.47, 2.47, 2.49]}, "guest_off_its_site_Å": 0.36, "largest_move_of_a_host_atom_Å": 0.72, "the_cell's_moment_μB": 1, "moment_on_the_guest_μB": 0.0, "highest_filled_orbital": {"eV": -0.1, "percent_on_the_guest": 0}, "lowest_empty_orbital": {"eV": 3.29, "percent_on_the_guest": 0}}, "-2": {"nearest_atoms_Å": {"O": [2.46, 2.46, 2.46, 2.46, 2.46, 2.46, 2.46, 2.46]}, "guest_off_its_site_Å": 0.0, "largest_move_of_a_host_atom_Å": 0.11, "the_cell's_moment_μB": 0, "highest_filled_orbital": {"eV": -0.14, "percent_on_the_guest": 1}, "lowest_empty_orbital": {"eV": 5.18, "percent_on_the_guest": 0}}}}}, "structure": {"host": {"relaxed_in": "r²SCAN", "relaxed_by": "our DFT code", "cell": {"a": 5.438}, "sites": [["Ce", "4a", 0, 0, 0], ["O", "8c", 0.25, 0.25, 0.25]], "starting_structure": "a measured one from the Crystallography Open Database"}, "defect_in_r²SCAN": {"supercell_vectors_Å": [[-2.719, 5.438, 8.156], [8.156, 5.438, 2.719], [-8.156, 5.438, -2.719]], "the_16_nearest_atoms_from_the_guest_by_charge_Å": {"+1": [["O", -1.23, -1.22, -1.45], ["O", -1.25, -1.23, 1.43], ["O", 1.55, 1.57, -0.68], ["O", 1.55, 1.58, 0.67], ["O", -1.13, 1.63, 1.41], ["O", 1.61, -1.12, 1.43], ["O", 1.62, -1.11, -1.43], ["O", -1.1, 1.65, -1.43], ["Ce", -2.51, -2.48, 0.02], ["Ce", 0.2, -2.44, -2.7], ["Ce", -2.42, 0.33, -2.73], ["Ce", -2.49, 0.27, 2.69], ["Ce", 0.23, -2.45, 2.73], ["Ce", 2.92, -2.43, -0.02], ["Ce", -2.45, 2.94, -0.03], ["Ce", 3.0, 0.16, 2.73]], "-2": [["O", 1.41, 1.4, 1.41], ["O", 1.41, 1.41, -1.41], ["O", -1.41, 1.41, 1.41], ["O", -1.41, -1.41, 1.41], ["O", -1.41, 1.41, -1.41], ["O", 1.41, -1.41, 1.41], ["O", 1.41, -1.41, -1.41], ["O", -1.41, -1.41, -1.41], ["Ce", -2.7, 2.7, -0.01], ["Ce", -0.01, 2.7, 2.7], ["Ce", -2.7, -2.7, -0.01], ["Ce", 0.01, 2.69, -2.71], ["Ce", 2.71, 0.0, 2.7], ["Ce", -0.01, -2.7, 2.7], ["Ce", -2.7, 0.0, 2.7], ["Ce", 2.7, 2.7, 0.01]]}}}, "notes": {"on all the methods": ["Charges from +2 to −2 were calculated, in a supercell of 60 atoms whose images lie 10.2 Å apart. There, at one mean-value k-point, away from Γ, VASP relaxed 57 defect structures with PBEsol, and then, with r²SCAN, the best at each charge that the defect held. A relaxation stops, often at its first step in the second functional, once it is predicted to gain under 4 meV more in the first or 8 meV in the second (16 after its first step), and that gain is counted. One that runs out of steps may have up to 50 meV left. The size correction (after Kumagai and Oba) uses a static permittivity of 28. Of the structures in PBEsol, 40 began from random distortions, at charges of +2, +1, 0 and −2. Where PBEsol left other forms near the best there, the lowest few were relaxed in r²SCAN too. That stage found no clearly lower state that is counted.", "Much of the conduction-band bottom lies on Ce, whose 4f levels r²SCAN misplaces, so the defect's levels are less sure than usual.", "Only the nearest neighbours are listed, so longer bonds may be left out.", "Every value leaves out spin–orbit coupling, which in r²SCAN narrows the host's gap by 0.07 eV (3%).", "The host was relaxed with its symmetry kept. On a coarser k-mesh that both codes took, VASP's gap with the supercell's PAW files differs from our DFT code's in HSE06 by −0.149 eV (−4.1%), and in DD-RSH-CAM by −0.248 eV (−4.8%). The conduction-band bottom is set by our DFT code's gap, so depths below it from VASP's cells would change by as much against VASP's own.", "DD-RSH-CAM's share of exact exchange comes from the electronic permittivity in r²SCAN, and wasn't made self-consistent. Fitted to the screening in the random-phase approximation on r²SCAN's bands, its inverse range is 1.46 Å⁻¹.", "The search can still miss a lower structure. In 91 settled defects of a random sample, twelve further random starting structures at each charge that they held lowered the least energy at some Fermi level by over 0.1 eV in 11, in r²SCAN's first supercell. The median of those falls was 0.4 eV (17% of the gap), and the largest 1.9 eV. Counting unstable charges too, 27 of 424 states fell by over 0.1 eV. This record's values include no such further random structures.", "To scale any error here, 0.1 eV is 2.8% of this crystal's gap in HSE06. The tests and other runs of ours that the methods' notes cite mostly used earlier builds of the programs."], "on r²SCAN": ["Aligned by the mean electrostatic potential, HSE06's valence-band top lies 0.56 eV below r²SCAN's, and its conduction-band bottom 0.91 eV above r²SCAN's, whose gap is 2.16 eV with the supercell's settings. Unless it is said below, a deep level stays put while those edges move, so its depth changes by that edge's shift.", "With r²SCAN, VASP also relaxed the states that are stable or nearly so in a larger supercell, of 117 atoms whose images lie 12.8 Å apart, and corrected them likewise. That changed their energies by +0.04 eV at +1, +0.01 eV at 0, −0.04 eV at −1 and +0.06 eV at −2. The results include those changes, while the structures and the relaxation that follows a capture are the first cell's. Any other charge takes the change of the nearest one that was repeated. Counting from the valence-band top, the first cell alone gave (+1/−2) at 1.06 eV.", "The level (+1/−2) takes more than one electron at once (negative U), and there the charge 0 lies 0.03 eV higher and −1 lies 0.64 eV higher with its hole self-trapped (and its self-interaction taken out).", "At a charge of −2, it has 8 O at 2.44 Å, where Ce had 8 O at 2.35 Å. At a charge of +1, with one unpaired electron and 73% of the atoms' spin on two O, it has 8 O at 2.26 to 2.44 Å, where Ce had 8 O at 2.35 Å, and lies 0.4 Å off the site, and two O have formed a bond of 1.35 Å.", "At a charge of +1 the defect can capture an electron from the conduction-band bottom, which frees 2.54 eV. The atoms then move, by 1.9 amu^½ Å in mass-weighted distance, and give 0.75 eV to phonons, so the emission peaks at 1.79 eV. Of that relaxation, 0.20 eV is the correction for the cell's size, mostly for the ions' polarisation beyond it. The motion and its forces are only those within the cell. By the forces that set off that motion, the phonons' mean energy is 86 meV, and so the Huang–Rhys factor is 8.7. That makes the band 0.60 eV wide at half its height in the cold, and 0.62 eV at 300 K. The two states' parabolas cross 1.1 eV up, which is the classical barrier to capture without light. Any error in HSE06's gap passes into these energies. This capture is at the level (+1/0), 1.09 eV above the valence-band top and 2.54 eV below the conduction-band bottom. That isn't among the levels above, since the state at a charge of 0 misses being stable by 0.03 eV where it comes nearest. In that state, it has 8 O at 2.29 to 2.46 Å, where Ce had 8 O at 2.35 Å, and lies 0.3 Å off the site, and two O have formed a bond of 1.50 Å. Stiff modes rule the phonons' mean energy, so the Huang–Rhys factor is a lower bound. The electron is taken from its band's edge, though by this method it first traps itself in this crystal, by 0.25 eV, which would lower the zero-phonon line by as much. In our tests of an earlier version of this method in GaN, emission peaks were 0.15 to 0.9 eV too low, or 4 to 26% of its gap.", "These further numbers aren't settled. A state at a charge of +2 isn't counted, since this method can't put a further, loosely held hole on the same footing as the trapped first one. If it is counted, then by r²SCAN's own states, at +2, +1, 0, −1 and −2, without the trapped one, (+2/+1) lies 0.24 eV above the valence-band top.", "With the Fermi level at the valence-band top, the formation energy is 4.33 eV at a charge of −1. By these runs that charge is never stable.", "O₂ is taken as no richer than at 1000 K and 1 bar, and all else is at 0 K. With the Fermi level less than 1.25 eV below the conduction-band bottom its energy is below zero, so it would form until it had pushed the Fermi level back.", "HSE06 often makes so wide a gap too narrow, by a few tenths of an eV or, in the widest, by over 2 eV, so levels may lie further from one edge or both than is given, and one just inside the true gap may be missed. The edges' error also passes into the formation energies of charged states, and of those with a shallow or localised carrier.", "The chemical potentials rest on energies at 0 K in r²SCAN, by our DFT code, of the elements, the host and any competing phases, each relaxed within its symmetry and searched for lower magnetic states in small cells. Those phases were picked from lists of known and predicted crystals by earlier calculations and learned potentials' estimates, so one may have been missed. Unmeasured cells that seem to be only the host with a little of the guest weren't counted.", "Between the charges +1 and −2 this Ca's Bader charge changes by only 0.01 e, so the carriers that make that difference probably lie mostly on the host's atoms."], "on HSE06": ["Our DFT code then relaxed the perfect cell and seven of the defect's structures in HSE06, on the same lattice. The perfect cell's atoms hardly moved. The valence-band top is the perfect cell's highest level, moved by HSE06's step from its k-point to the true top, and the gap of 3.6 eV is HSE06's by our DFT code.", "At each structure's end our DFT code searched for a lower electronic state, with the net spin free. The atoms were held in that search, so it can miss a state that is lower only once they have moved. At a charge of +2 the state that counts is that search's, with opposed moments and no net spin, and lies 0.67 eV below the state with no net spin from which the search began, which is part of its gain on relaxing.", "At a charge of +2 the defect was also relaxed from the structure and spin that it has in DD-RSH-CAM, which gave no clearly lower state that it holds tightly.", "With r²SCAN, VASP also relaxed the states that are stable or nearly so in a larger supercell, of 117 atoms whose images lie 12.8 Å apart, and corrected them likewise. That changed their energies by +0.04 eV at +1, +0.01 eV at 0, −0.04 eV at −1 and +0.06 eV at −2. HSE06 wasn't run in that cell, and its energies at those charges are given the same changes. Any other charge takes the change of the nearest one that was repeated.", "As the Fermi level rises through the gap, the defect's charge goes from +2 to +1, then −2. (+2/+1) lies 0.39 eV above the valence-band top and 3.24 eV below the conduction-band bottom. (+1/−2) lies 1.30 eV above the valence-band top and 2.32 eV below the conduction-band bottom. It takes more than one electron at once (negative U), and there the charge 0 lies 0.01 eV higher and −1 lies 0.59 eV higher.", "Counting from the valence-band top, the study from r²SCAN's energies, in the same gap, has (+1/−2) at 1.06 eV.", "At a charge of −2, it has 8 O at 2.46 Å, where Ce had 8 O at 2.35 Å. At a charge of +1, with one unpaired electron and 88% of the atoms' spin on two O, it has 8 O at 2.25 to 2.48 Å, where Ce had 8 O at 2.35 Å, and lies 0.4 Å off the site, and 2 O atoms have moved 0.7 Å off their sites, and two O have formed a bond of 1.32 Å. At a charge of +2, it has 8 O at 2.22 to 2.54 Å, where Ce had 8 O at 2.35 Å, and lies 0.4 Å off the site, and 2 O atoms have moved 0.7 Å off their sites, and two O have formed a bond of 1.31 Å.", "The defect's own relaxation in HSE06 gained 1.07 eV at +2, 0.12 eV at +1, 0.05 eV at 0, 0.09 eV at −1 and 0.01 eV at −2.", "The following capture's numbers are only for information, and aren't settled, since one of its two states isn't counted as stable. At a charge of +1 the defect can capture an electron from the conduction-band bottom, which frees 2.31 eV. The atoms then move, by 2.5 amu^½ Å in mass-weighted distance, and give 1.13 eV to phonons, so the emission peaks at 1.18 eV. Of that relaxation, 0.23 eV is the correction for the cell's size, mostly for the ions' polarisation beyond it. The motion and its forces are only those within the cell. By the forces that set off that motion, the phonons' mean energy is 89 meV, and so the Huang–Rhys factor is 13. That makes the band 0.75 eV wide at half its height in the cold, and 0.77 eV at 300 K. The two states' parabolas cross 0.31 eV up, which is the classical barrier to capture without light. Any error in HSE06's gap passes into these energies. This capture is at the level (+1/0), 1.31 eV above the valence-band top and 2.31 eV below the conduction-band bottom. That isn't among the levels above, since the state at a charge of 0 misses being stable by 0.01 eV where it comes nearest. In that state, it has 8 O at 2.30 to 2.48 Å, where Ce had 8 O at 2.35 Å, and lies 0.3 Å off the site, and two O have formed a bond of 1.47 Å.", "HSE06 often makes so wide a gap too narrow, by a few tenths of an eV or, in the widest, by over 2 eV, so levels may lie further from one edge or both than is given, and one just inside the true gap may be missed.", "The search can miss holes that are trapped on separate anions, and the hybrid was given a further start for them only where its notes say so, on one choice of atoms. So a state with several holes may lie lower than any here, by some tenths of an eV or more, which would move or add levels on the valence band's side.", "This Ca has no valence electron left to give once the defect's charge is −2, so at +2 the further holes are on the host's atoms."], "on DD-RSH-CAM": ["Our DFT code then relaxed the perfect cell and seven of the defect's structures in DD-RSH-CAM, on the same lattice. The perfect cell's atoms hardly moved. The valence-band top is the perfect cell's highest level, moved by DD-RSH-CAM's step from its k-point to the true top, and the gap of 5.1 eV is DD-RSH-CAM's by our DFT code. DD-RSH-CAM's share of exact exchange falls from 100% at short range to 15% at long range, which is the inverse of the crystal's electronic permittivity, and is half way between at 0.3 Å. Where a band edge is made of f levels, DD-RSH-CAM's gap can be far too wide. In our tests of CeO₂ and ThO₂, whose f shells are empty, it is 5.0 and 7.3 eV, where HSE06 gives 3.6 and 6.1.", "At each structure's end our DFT code searched for a lower electronic state, with the net spin free. The atoms were held in that search, so it can miss a state that is lower only once they have moved. For the states that count it found none more than 0.03 eV lower.", "At a charge of +2 the defect was also relaxed from the structure and spin that it has in HSE06, which gave the state that counts, whose gain on relaxing is from there.", "With r²SCAN, VASP also relaxed the states that are stable or nearly so in a larger supercell, of 117 atoms whose images lie 12.8 Å apart, and corrected them likewise. That changed their energies by +0.04 eV at +1, +0.01 eV at 0, −0.04 eV at −1 and +0.06 eV at −2. DD-RSH-CAM wasn't run in that cell, and its energies at those charges are given the same changes. Any other charge takes the change of the nearest one that was repeated.", "As the Fermi level rises through the gap, the defect's charge goes from +2 to +1, then −2. (+2/+1) lies 0.94 eV above the valence-band top and 4.19 eV below the conduction-band bottom. (+1/−2) lies 1.73 eV above the valence-band top and 3.40 eV below the conduction-band bottom. It takes more than one electron at once (negative U), and there the charge 0 lies 0.06 eV higher and −1 lies 0.45 eV higher.", "Counting from the valence-band top, the study from r²SCAN's energies, in HSE06's gap of 3.6 eV, has (+1/−2) at 1.06 eV. That puts (+1/−2) 2.56 eV below HSE06's conduction-band bottom.", "At a charge of −2, it has 8 O at 2.46 Å, where Ce had 8 O at 2.35 Å. At a charge of +1, with one unpaired electron and 91% of the atoms' spin on two O, it has 8 O at 2.25 to 2.49 Å, where Ce had 8 O at 2.35 Å, and lies 0.4 Å off the site, and 2 O atoms have moved 0.7 Å off their sites, and two O have formed a bond of 1.30 Å. At a charge of +2, it has 8 O at 2.22 to 2.56 Å, where Ce had 8 O at 2.35 Å, and lies 0.4 Å off the site, and 2 O atoms have moved 0.7 Å off their sites, and two O have formed a bond of 1.30 Å.", "The defect's own relaxation in DD-RSH-CAM gained 0.03 eV at +2, 0.24 eV at +1, 0.11 eV at 0, 0.68 eV at −1 and 0.03 eV at −2.", "The following capture's numbers are only for information, and aren't settled, since one of its two states isn't counted as stable. At a charge of +1 the defect can capture an electron from the conduction-band bottom, which frees 3.34 eV. The atoms then move, by 2.6 amu^½ Å in mass-weighted distance, and give 1.33 eV to phonons, so the emission peaks at 2.01 eV. Of that relaxation, 0.25 eV is the correction for the cell's size, mostly for the ions' polarisation beyond it. The motion and its forces are only those within the cell. By the forces that set off that motion, the phonons' mean energy is 100 meV, and so the Huang–Rhys factor is 13. That makes the band 0.86 eV wide at half its height in the cold, and 0.88 eV at 300 K. The two states' parabolas cross 0.76 eV up, which is the classical barrier to capture without light. Any error in DD-RSH-CAM's gap passes into these energies. This capture is at the level (+1/0), 1.79 eV above the valence-band top and 3.34 eV below the conduction-band bottom. That isn't among the levels above, since the state at a charge of 0 misses being stable by 0.06 eV where it comes nearest. In that state, it has 8 O at 2.28 to 2.50 Å, where Ce had 8 O at 2.35 Å, and lies 0.3 Å off the site, and two O have formed a bond of 1.46 Å.", "The search can miss holes that are trapped on separate anions, and the hybrid was given a further start for them only where its notes say so, on one choice of atoms. So a state with several holes may lie lower than any here, by some tenths of an eV or more, which would move or add levels on the valence band's side.", "This Ca has no valence electron left to give once the defect's charge is −2, so at +2 the further holes are on the host's atoms."]}, "run_times": ["HSE06 single point, with a search for lower states, in our DFT code, 2 runs (60 atoms): 368 to 543 s each on 8 vCPUs (AMD EPYC, Intel Xeon).", "HSE06 relaxation, with a search for lower states, in our DFT code, 8 runs (60 atoms): 157 to 6,444 s each on 8 vCPUs (AMD EPYC, Intel Xeon).", "HSE06 band edges of the host in our DFT code (3 atoms): 9 s on 16 vCPUs (AMD EPYC).", "DD-RSH-CAM single point, with a search for lower states, in our DFT code, 2 runs (60 atoms): 361 to 804 s each on 8 vCPUs (AMD EPYC, Intel Xeon).", "DD-RSH-CAM relaxation, with a search for lower states, in our DFT code, 8 runs (60 atoms): 226 to 5,092 s each on 8 vCPUs (AMD EPYC, Intel Xeon).", "DD-RSH-CAM band edges of the host in our DFT code (3 atoms): 10 s on 16 vCPUs (AMD EPYC).", "HSE06 single point of a reference in our DFT code, 2 runs (1 atoms): 13 to 25 s each on 8 vCPUs (AMD EPYC).", "r²SCAN single point, with a search for lower states, in our DFT code, 3 runs (60 atoms): 41 to 91 s each on 8 vCPUs (AMD EPYC).", "r²SCAN single point of a reference in our DFT code, 2 runs (1 atoms): 3 s each on 8 vCPUs (AMD EPYC)."]}